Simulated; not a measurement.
{"formula": "WB4", "space_group": "P6_3/mmc", "property": "relaxed structure and ground state", "method": {"name": "HSEsol", "program": "dft", "in_general": "The crystal is relaxed with density functional theory in a plane-wave PAW code, using HSEsol, a hybrid of PBEsol with a quarter of exact exchange at short range, with spin. DFT starts from a learned potential's guess (PET-MAD or PET-OMat) where that lies near the starting structure, and from the starting structure too where the guess goes far. A few collinear magnetic orders are tried wherever a moment survives, and the relaxation keeps the starting symmetry unless such an order lowers it. All this is at 0 K, for perfectly ordered crystals, without zero-point energy, spin–orbit coupling, a Hubbard U or long-range dispersion forces. Here r²SCAN relaxes each crystal first and searches its magnetic orders. HSEsol then relaxes it again on a coarser k-mesh, and its energy is corrected to the usual mesh by the change that r²SCAN shows between the two. In HSE06, where we tested it, that leaves an error of about 2 meV per atom in an insulator, and up to 20 in a metal. Where both functionals give a crystal no moments and a gap of over 0.15 eV, and r²SCAN shows that the coarser mesh displaces its structure, that is corrected in the same way.", "caveats": ["HSEsol keeps HSE06's screening length, which HSE06's authors chose partly by its agreement with 13 solids' measured band gaps.", "Two compounds called WB₄ have this group. This is the stoichiometric one, made under high pressure, and a model of the usual one, which is about WB₄.₂, is calculated apart."]}, "notes": ["HSEsol began from r²SCAN's result, and ran on a coarser k-mesh. Its energy is corrected to the usual mesh by the change that r²SCAN shows between the two, which in a metal leaves it uncertain by 5 to 20 meV per atom."], "values": {"volume_Å3_per_atom": 8.09, "density_g_per_cm3": 9.32, "formation_energy_eV_per_atom": -0.264, "band_gap_eV": 0.0, "magnetic_order": "none"}, "structure": {"cell": {"a": 2.929, "c": 10.896}, "sites": [["W", "2c", "1/3", "2/3", 0.25], ["B", "4f", "1/3", "2/3", 0.0459], ["B", "4f", "1/3", "2/3", 0.6116]], "relaxed_in": "HSEsol", "starting_structure": "a calculated one from the Open Quantum Materials Database", "before_relaxation": {"space_group": "P6_3/mmc", "cell": {"a": 2.951, "c": 10.999}, "sites": [["W", "2c", "1/3", "2/3", 0.25], ["B", "4f", "1/3", "2/3", 0.0454], ["B", "4f", "1/3", "2/3", 0.6109]]}}, "notes_on_the_results": {"notes": ["Relaxed WB₄: space group P6_3/mmc, 10 atoms in the primitive cell, 8.09 Å³ per atom, 9.32 g/cm³", "Neighbours: W has 8 B (2 at 2.22 and 6 at 2.27 Å) and 6 W at 2.93 Å. B1 has 7 B (1 at 1.72, 3 at 1.84 and 3 at 1.97 Å) and 1 W at 2.22 Å. B2 has 4 B (1 at 1.72 and 3 at 1.84 Å) and 3 W at 2.27 Å.", "Formation energy: −0.264 eV per atom, from bcc W (space group Im-3m) and α-rhombohedral B (space group R-3m).", "Magnetism: no moments. No lower state with moments came from a search in r²SCAN, or from a start with high spins in HSEsol.", "r²SCAN had relaxed the crystal to 8.26 Å³ per atom.", "Band gap (HSEsol): none, so it is a metal."]}, "run_times": {"this_calculation": ["The learned potential PET-MAD, first guess at the structure, which DFT may not use (10 atoms): 15 s on 4 vCPUs (AMD EPYC).", "r²SCAN single point, 6 runs (10 atoms): from 3 s (243 k-points) to 10 s (576 k-points, spin-polarised, light settings) on 4 vCPUs, summing to 35 s.", "r²SCAN relaxation (10 atoms, 676 k-points, 7 steps): 12 s on 4 vCPUs (AMD EPYC).", "HSEsol single point, 3 runs (10 atoms, 243 k-points): from 14 s to 64 s (spin-polarised) on 16 vCPUs (AMD EPYC), summing to 2.1 min.", "HSEsol relaxation (10 atoms, 243 k-points, 5 steps): 2.6 min on 16 vCPUs (Intel Xeon).", "Together these used 80 vCPU-minutes."]}}